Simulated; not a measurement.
{"formula": "K4RhIr3S8", "space_group": "R-3m", "property": "Mössbauer parameters", "of": {"nucleus": "193Ir"}, "method": {"name": "r²SCAN", "program": "dft", "known_error": "These runs use's own PAW data, which differ from the ground state's."}, "notes": ["Spin–orbit coupling is left out, which can move the gradients at and beside Ir. In our tests it moved some heavy elements' by next to nothing, and Bi's in Bi₂Se₃ by over half.", "The remaining notes are on the crystal's structure and ground state.", "The gap in r²SCAN is typically 20 to 30% too narrow, by our tests."], "structure": {"cell": {"a": 7.403, "c": 20.194}, "sites": [["K", "3a", 0, 0, 0], ["K", "9e", 0.5, 0, 0], ["Rh", "3b", 0, 0, 0.5], ["Ir", "9d", 0.5, 0, 0.5], ["S", "6c", 0, 0, 0.2222], ["S", "18h", 0.1663, 0.8337, 0.1108]], "relaxed_in": "r²SCAN", "starting_structure": "a calculated one from the Alexandria database"}, "values": {"sites": {"Ir": {"isomer_shift_mm_per_s": -0.79, "quadrupole_splitting_mm_per_s": 1.55, "Vzz_1e21_V_per_m2": 10.0, "asymmetry": 0.18, "Vzz_axis": "along c"}}}, "ground_state": {"method": "r²SCAN", "program": "dft", "energy_above_hull_meV_per_atom": 0, "magnetic_order": "none"}, "notes_on_the_results": {"notes": ["The parameters are for atoms at rest. Velocities are for the γ ray of 73 keV. The splitting has the sign of eQVzz, for the ground level's tabulated quadrupole moment Q of +751 mb (Stone, IAEA, INDC(NDS)-0833, 2021).", "By Löwdin's projections in the DFT code, Ir's d orbitals hold 7.85 electrons, and dxy + dx²−y² − (dxz + dyz)/2 − dz² is −0.17, with z along the axis of Vzz. These counts move charge from anions to cations, so they compare only between sites with like neighbours, and to about 0.03 electron. A positive imbalance makes Vzz more positive, but uneven p orbitals, which aren't counted, often outweigh it.", "The isomer shift is against Ir metal, from the density at the nucleus by a straight line that is fitted to the measured shifts of 7 sites. So few sites make the known error itself unsure, and five of them are complex ions, which we calculated in salts of our own choice."]}, "run_times": {"this_property": ["r²SCAN single point with electric field gradients (16 atoms, 5×5×5 k-mesh): 26 s on 4 vCPUs (Intel Xeon).", "r²SCAN single point (16 atoms, 5×5×5 k-mesh): 44 s on 4 vCPUs (Intel Xeon).", "Together these used 4.7 vCPU-minutes."]}}